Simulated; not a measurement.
{"formula": "NbFeNi2", "space_group": "I4/mmm", "property": "Bader charges", "method": {"name": "r²SCAN, with Bader's analysis of the density", "program": "our DFT code", "known_error": "In our tests on over 100 crystals, our DFT code's and VASP's mean charges of an element differed by 0.01 e in the median, and by about 0.3 e at most, in perchlorates, where our DFT code's match a calculation with all the electrons."}, "notes": ["A Bader charge is not an oxidation state: in a salt it's usually smaller, and in an alloy it also counts how the atoms share the space.", "Our own script averages the atoms' charges, and gives any maximum of the density on a bond between two like atoms of a non-metal or metalloid to those atoms.", "Electrons between the atoms, as in an electride, count as an atom's unless the density has a maximum there.", "The remaining notes are on the crystal's structure and ground state.", "r²SCAN puts the magnetic metals Cr, Fe and Co too low in energy beside many of their compounds, so one that has been made can seem unstable, most of all where that element is among its competing phases.", "r²SCAN can give a metal moments that are too large, or that the real one lacks, and can choose the wrong order."], "values": {"mean_charges_e": {"Nb": 1.11, "Fe": -0.01, "Ni": -0.55}, "mean_basin_volumes_Å3": {"Nb": 12.8, "Fe": 11.7, "Ni": 12.6}}, "structure": {"cell": {"a": 3.651, "c": 7.463}, "sites": [["Nb", "2a", 0, 0, 0], ["Fe", "2b", 0, 0, 0.5], ["Ni", "4d", 0, 0.5, 0.25]], "relaxed_in": "r²SCAN", "starting_structure": "a calculated one from the Alexandria database"}, "ground_state": {"method": "r²SCAN", "program": "our DFT code", "energy_above_hull_meV_per_atom": 70, "magnetic_order": "ferromagnetic"}, "run_times": {"this_property": ["Our DFT code, r²SCAN single point with Bader charges (4 atoms, 4,500 k-points, spin-polarised): 92 s on 4 vCPUs (AMD EPYC)."]}}